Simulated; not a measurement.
{"material": "amorphous Ta₂O₅", "defect": "Zr in place of Ta", "method": "These results are calculated by density functional theory, in the hybrid HSE06 unless a key names another functional. The film is modelled by 6 periodic cells, with no surface, which were chosen from 8 for a low energy and a wide gap. First the learned potential PET-MAD-S 1.6 quenched them from the melt at about 70 K/ps, with springs to keep hot anions from pairing. r²SCAN then aged each by keeping whichever of over 100 local disturbances lowered it, and r²SCAN+rVV10 relaxed it to zero stress. Plain r²SCAN then relaxed its atoms once more. Each site is a random Ta atom of a cell. The film only relaxes about the defect, and isn't melted or annealed with it, so an impurity that was there during growth may be bonded otherwise. Our plane-wave PAW DFT code relaxed each charge at fixed volume and spin, first in r²SCAN (500 eV) from distorted starts and from the neighbouring charges' structures, and then in HSE06 (450 eV) from the best of those, at Γ. Spin–orbit coupling and zero-point motion are left out. Charged cells have Kumagai and Oba's correction, and vertical levels that of Gake et al., both in our own code, with the film's dielectric constants from perturbation theory in r²SCAN, at Γ in one to three of its cells.", "known_error": "In our tests, mostly on vacancies, H and main-group guests in oxides and nitrides, a site's thermodynamic level in HSE06 moved by 0.05 eV in VASP at the same structures (root mean square), by 0.2 in a cell four times as large, and by 0.2 with 60% more starts, which moved a mean of six sites by 0.1. Most hardly moved, and a few by 1 eV or more. Those starts moved HSE06's vertical levels by 0.4 eV, and formation energies in both HSE06 and r²SCAN by 0.2, apart from two sites in Si₃N₄. Where we compared them, HSE06's gaps of such cells lay from about 1.5 eV under measured ones (SiO₂ and AlN) to about 1 over (Nb₂O₅), so whether a level near an edge is in a real film's gap isn't settled.", "check_against_measurements": "In HSE06, eleven vertical levels in amorphous oxides were 0.9 eV from measured absorption, photoemission and detrapping energies (root mean square), which misses our bar of 0.6, though an absorption also has the attraction that these leave out. The error in a change was 1.2 eV, against 2.1 for predicting none. HSE06's thermodynamic levels in two silicate glasses failed against redox potentials in melts: under 80% of pairs were in order, and changes were worse than predicting none. A melt compensates each charge and these cells don't, and the errors follow the defect's charge, by about 1 eV for each unit.", "definitions": "A level is the Fermi level at which two relaxed charges are equal in energy, whatever barrier lies between them. A vertical level keeps the atoms of its first charge, and has no attraction between electron and hole. Each method's edges are its own highest filled and lowest empty levels of the same cell with nothing added. They can be tail states, and they and the film's own traps can lie on the miscoordinated atoms that a fast quench leaves. U is the level at which a charge gains an electron less that at which it loses one. It is given only at sites where every carrier is on or beside the defect, and the spin on the Zr changes in both steps with no bond between anions made or broken, so its mean needn't be the difference of the mean levels. A carrier counts as spread if under about half of it lies in a sphere of 15 atoms' volume. So small a cell can't hold a shallow, hydrogen-like state. A state with no unpaired electron is spin-restricted. Each method has its own state of each charge, which is the lowest that it found, except that one with a spread carrier has to be 0.7 eV lower to count, and one with a carrier trapped elsewhere 0.5 eV. Charges that weren't tried can be lower, as the film itself can trap further carriers. A bond is any contact within 0.45 Å of the covalent radii's sum that no third atom bridges at over 80°. Formation energies have the Fermi level at the method's own valence edge, and exchange atoms with ω-Zr and bcc Ta. They leave out what the glass itself gained, where undoing the defect shows a gain. If the Zr held all the change, its formal valence would be the charge plus 5. An atom's spin or share is that in its Voronoi cell.", "charges_tried": ["0", "−1", "−2"], "site": "4 of 6", "place_angstrom": [6.63, 7.31, 5.51], "bonds_of_the_Ta_that_was_there_in_r2scan": "O at 1.88, O at 1.95, O at 2.01, O at 2.02, O at 2.03, O at 2.08 Å", "the_host_cells_atoms_by_number_of_bonds_in_r2scan": {"O": {"2": 60, "3": 15}, "Ta": {"4": 1, "5": 14, "6": 14, "7": 1}}, "structure_before_relaxing_made_from_the_r2scan_host": {"lattice_angstrom": [[11.385, -0.149, 0.019], [-0.15, 11.592, -0.033], [0.018, -0.032, 11.585]], "positions_angstrom": {"O1": [10.08, 2.67, 7.03], "O2": [6.6, 0.81, 3.03], "O3": [1.36, 6.99, 7.25], "O4": [3.78, 0.42, 7.86], "O5": [0.48, 7.33, 9.8], "O6": [8.26, 4.22, 11.68], "O7": [0.49, 2.14, 9.58], "O8": [6.89, 9.37, 9.47], "O9": [7.6, 3.61, 7.08], "O10": [2.51, 10.36, 0.51], "O11": [4.69, 9.65, 7.81], "O12": [7.02, 8.35, 1.96], "O13": [11.04, 9.82, 5.12], "O14": [7.84, -1.3, 3.63], "O15": [6.18, 9.3, 5.57], "O16": [6.3, 3.47, 1.63], "O17": [4.39, 12.11, 4.33], "O18": [3.3, 6.65, 11.03], "O19": [7.62, 5.57, 5.23], "O20": [2.9, 8.93, 9.8], "O21": [3.16, 3.26, 3.51], "O22": [10.96, 4.2, 2.57], "O23": [5.86, 11.61, 6.14], "O24": [5.0, 9.76, 3.15], "O25": [5.49, 5.91, 6.39], "O26": [0.71, 3.21, 4.6], "O27": [2.99, 5.38, 8.45], "O28": [10.39, 6.23, 0.28], "O29": [1.05, 8.03, 0.74], "O30": [7.23, 1.32, 10.94], "O31": [9.91, 0.61, 10.91], "O32": [1.83, 5.92, 3.08], "O33": [3.13, 7.97, 2.15], "O34": [2.7, 1.44, 5.53], "O35": [10.83, 11.57, 8.2], "O36": [8.93, 3.02, 9.53], "O37": [5.44, 6.15, 1.56], "O38": [9.92, 4.56, 5.12], "O39": [10.57, 9.06, 7.38], "O40": [4.81, 8.71, 12.05], "O41": [4.74, -0.13, -0.85], "O42": [8.76, 2.34, 4.22], "O43": [1.4, 4.73, 10.34], "O44": [5.26, 4.44, 10.68], "O45": [5.44, 7.28, 4.06], "O46": [7.19, 8.03, 7.38], "O47": [10.53, 6.99, 5.65], "O48": [8.61, 5.39, 2.57], "O49": [8.7, 2.24, 1.59], "O50": [7.46, 10.57, 0.38], "O51": [10.63, 3.26, 0.09], "O52": [1.69, 3.47, 1.33], "O53": [5.51, 6.9, 9.08], "O54": [4.97, 2.94, 6.67], "O55": [10.93, 4.89, 8.23], "O56": [8.29, 5.77, 8.56], "O57": [1.56, 8.15, 4.63], "O58": [6.59, 11.63, 8.61], "O59": [1.82, 9.71, 7.11], "O60": [1.99, 11.42, 9.68], "O61": [3.05, 2.33, 10.8], "O62": [9.18, 7.98, 10.01], "O63": [1.12, 0.97, 0.16], "O64": [9.67, 8.7, 1.1], "O65": [7.14, 6.5, 11.04], "O66": [0.72, 9.73, 2.76], "O67": [3.63, 1.03, 1.75], "O68": [6.24, 3.42, 4.28], "O69": [1.26, 0.86, 3.19], "O70": [10.63, 0.6, 5.22], "O71": [8.32, 10.63, 6.8], "O72": [10.82, 6.96, 3.08], "O73": [11.19, 9.85, 10.6], "O74": [8.25, 7.74, 4.51], "O75": [9.77, 11.05, 2.4], "Ta76": [10.14, 10.75, 6.67], "Ta77": [4.39, 1.2, 6.33], "Ta78": [9.17, 4.08, 8.09], "Ta79": [6.02, 10.81, 4.24], "Ta80": [3.07, 0.58, 0.01], "Ta81": [1.41, 4.15, 3.03], "Ta82": [7.3, 2.46, 2.95], "Ta83": [11.18, 10.98, 3.55], "Ta84": [1.27, 3.03, 11.06], "Ta85": [6.26, 4.25, 5.96], "Ta86": [4.24, 5.78, 9.75], "Ta87": [8.92, 2.14, 11.29], "Ta88": [6.42, 4.98, 0.48], "Ta89": [9.8, 4.78, 1.17], "Ta90": [3.02, 1.44, 3.56], "Ta91": [6.43, 11.18, 10.41], "Ta92": [1.08, 5.91, 8.8], "Ta93": [5.16, 7.96, 2.25], "Ta94": [10.33, 2.7, 5.2], "Ta95": [8.29, 9.75, 1.81], "Ta96": [1.19, 7.81, 2.8], "Ta97": [0.49, 8.29, 6.22], "Ta98": [10.72, 8.1, 11.14], "Ta99": [2.96, 10.22, 8.42], "Ta100": [6.54, 9.98, 7.49], "Ta101": [7.51, 7.32, 9.38], "Ta102": [2.94, 8.55, 11.71], "Ta103": [0.22, 0.26, 10.04], "Ta104": [9.4, 6.22, 4.26], "Zr105": [6.63, 7.31, 5.51]}}, "gap_in_hse06_ev": 5.05, "gap_in_r2scan_ev": 3.94, "levels": [{"charges": "0/−1", "above_valence_edge_in_hse06_ev": 0.94, "below_conduction_edge_in_hse06_ev": 4.11, "above_valence_edge_in_r2scan_ev": 0.19, "notes_on_hse06": ["Here the spin changes on the atoms beside the Zr, and hardly on the Zr itself."]}, {"charges": "−1/−2", "above_valence_edge_in_hse06_ev": 4.82, "below_conduction_edge_in_hse06_ev": 0.23, "above_valence_edge_in_r2scan_ev": 3.97, "notes_on_hse06": ["Here a carrier lies mainly on the film's atoms beyond the defect's first neighbours at charge −2, in a trap that the film has anyway or that the defect made."]}], "vertical_levels": [{"from_charge": "0", "to_charge": "−1", "above_valence_edge_in_hse06_ev": 2.8, "below_conduction_edge_in_hse06_ev": 2.25}], "states_in_hse06": [{"charge": "0", "unpaired_electrons": 1, "carriers": "on or beside the defect", "lowest_of_the_charges_tried_at_fermi_levels": "below 0.94 eV", "formation_energy_in_r2scan_ev": 1.17, "bonds_of_the_added_Zr": "O at 2.04, O at 2.08, O at 2.09, O at 2.09, O at 2.10, O at 2.15 Å", "atoms_with_most_spin": [{"atom": "O45", "spin": 0.89, "from_the_added_atom_angstrom": 2.2, "bonds": "Ta at 2.08, Zr at 2.15 Å"}], "other_minima": [{"uncorrected_energy_over_this_in_hse06_ev": -0.22, "unpaired_electrons": 1, "carriers": "some trapped elsewhere in the film"}], "unpaired_electrons_tried_in_either_method": [1], "starts": {"HSE06": 4, "r²SCAN": 9}, "largest_force_ev_per_angstrom": 0.014, "relaxed_positions_of_atoms_that_moved_over_0.15_angstrom": {"O19": [7.59, 5.46, 5.08], "O25": [5.45, 5.76, 6.36], "O34": [2.79, 1.6, 5.52], "O45": [5.21, 7.35, 4.06], "O54": [5.07, 2.88, 6.76], "O68": [6.14, 3.23, 4.3], "Ta93": [5.15, 8.02, 2.09]}}, {"charge": "−1", "unpaired_electrons": 0, "lowest_of_the_charges_tried_at_fermi_levels": "above 0.94 eV and below 4.82 eV", "formation_energy_in_r2scan_ev": 1.36, "correction_included_in_hse06_ev": 0.07, "bonds_of_the_added_Zr": "O at 1.99, O at 2.06, O at 2.10, O at 2.11, O at 2.11, O at 2.17 Å", "unpaired_electrons_tried_in_either_method": [0], "starts": {"HSE06": 2, "r²SCAN": 8}, "largest_force_ev_per_angstrom": 0.017}, {"charge": "−2", "unpaired_electrons": 1, "carriers": "some trapped elsewhere in the film", "lowest_of_the_charges_tried_at_fermi_levels": "above 4.82 eV", "formation_energy_in_r2scan_ev": 5.33, "correction_included_in_hse06_ev": 0.17, "bonds_of_the_added_Zr": "O at 1.98, O at 2.08, O at 2.10, O at 2.10, O at 2.12, O at 2.15 Å", "atoms_with_most_spin": [{"atom": "Ta87", "spin": 0.38, "from_the_added_atom_angstrom": 7.9, "bonds": "O at 1.94, O at 1.94, O at 1.97, O at 1.97, O at 2.07, O at 2.22 Å"}, {"atom": "Ta89", "spin": 0.22, "from_the_added_atom_angstrom": 6.0, "bonds": "O at 1.82, O at 1.96, O at 1.98, O at 2.00, O at 2.04, O at 2.39 Å"}], "other_minima": [{"uncorrected_energy_over_this_in_hse06_ev": 0.1, "unpaired_electrons": 1}], "unpaired_electrons_tried_in_either_method": [1], "starts": {"HSE06": 2, "r²SCAN": 9}, "largest_force_ev_per_angstrom": 0.041, "relaxed_positions_of_atoms_that_moved_over_0.15_angstrom": {"O1": [9.99, 2.51, 7.07], "O6": [8.15, 4.39, 11.64], "O25": [5.38, 5.8, 6.35], "O34": [2.67, 1.26, 5.49], "O36": [9.04, 3.29, 9.45], "O38": [9.78, 4.54, 5.62], "O45": [5.3, 7.31, 4.01], "O48": [8.69, 5.29, 2.72], "O49": [8.74, 2.53, 1.53], "O53": [5.51, 6.94, 8.91], "O56": [8.36, 5.89, 8.41], "O65": [6.98, 6.53, 10.9], "Ta78": [9.21, 4.2, 7.86], "Ta87": [8.97, 2.39, 11.16]}}]}